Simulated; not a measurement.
{"formula": "C12H14N6O", "space_group": "Cc", "property": "band gap", "method": {"name": "HSE06, without phonons or spin–orbit coupling, but for the values that name the coupling", "program": "dft", "known_error": "In our tests on crystals of molecules or rare-gas atoms, HSE06's gap was 2 to 4.6 eV narrower than our G₀W₀'s and 3.8 narrower than one measured band gap, though 0.3 above one edge of absorption."}, "notes": ["Coordinates of k are in the reciprocal axes of the conventional cell."], "values": {"band_gap_eV": 5.73, "gap_type": "direct", "valence_top_at": "zone-boundary point k = (0, 1, 0)", "conduction_bottom_at": "zone-boundary point k = (0, 1, 0)", "least_direct_gap_eV": 5.73, "band_gap_with_spin_orbit_eV": 5.73}, "structure": {"cell": {"a": 12.41, "b": 12.202, "c": 8.344, "beta": 102.62}, "sites": [["C", "4a", 0, -0.0026, 0], ["C", "4a", 0.0035, 0.1023, 0.0603], ["C", "4a", 0.0639, 0.4454, 0.1184], ["C", "4a", 0.0811, 0.2864, 0.6177], ["C", "4a", 0.1461, 0.2654, 0.7753], ["C", "4a", 0.1537, 0.2829, 0.5147], ["C", "4a", 0.2757, 0.0555, 0.2497], ["C", "4a", 0.3005, 0.1378, 0.1454], ["C", "4a", 0.3367, 0.2252, 0.2477], ["C", "4a", 0.3571, 0.2522, 0.5559], ["C", "4a", 0.3874, 0.4775, 0.9328], ["C", "4a", 0.4426, 0.1897, 0.6848], ["H", "4a", -0.0062, 0.3022, 0.5845], ["H", "4a", -0.0041, 0.4892, 0.0384], ["H", "4a", 0.0691, 0.0569, 0.5044], ["H", "4a", 0.0715, 0.1526, 0.1209], ["H", "4a", 0.0802, 0.4816, 0.2414], ["H", "4a", 0.1208, 0.2607, 0.8911], ["H", "4a", 0.1385, 0.4513, 0.0701], ["H", "4a", 0.1435, 0.295, 0.3842], ["H", "4a", 0.2437, 0.0259, 0.7181], ["H", "4a", 0.2931, 0.1347, 0.0144], ["H", "4a", 0.3484, 0.4039, 0.8753], ["H", "4a", 0.3635, 0.3065, 0.2238], ["H", "4a", 0.4039, 0.1141, 0.7132], ["H", "4a", 0.4627, 0.2402, 0.7954], ["O", "4a", 0.0383, 0.3314, 0.1246], ["N", "4a", 0.2515, 0.2495, 0.771], ["N", "4a", 0.2541, 0.2605, 0.6106], ["N", "4a", 0.2951, 0.0883, 0.4053], ["N", "4a", 0.325, 0.4367, 0.449], ["N", "4a", 0.3331, 0.1917, 0.4016], ["N", "4a", 0.3972, 0.3608, 0.5281]], "relaxed_in": "r²SCAN+rVV10", "starting_structure": "a measured one from the Crystallography Open Database"}, "ground_state": {"method": "r²SCAN+rVV10", "program": "dft", "energy_above_hull_meV_per_atom": 300, "band_gap_eV": 4.82, "magnetic_order": "none"}, "notes_on_the_results": {"notes": ["The valence bands are as high at a point near k = (0.67, 0, 0.15), to within 0.01 eV.", "Spin–orbit coupling doesn't change the gap in r²SCAN on this structure, and so is taken not to change HSE06's."]}, "run_times": {"this_property": ["HSE06 single point with band energies (66 atoms, 12 k-points, bands at 5 k-points): 85 s on 16 vCPUs (Intel Xeon).", "r²SCAN single point, 2 runs (66 atoms): 11 s (18 k-points) and 23 s (60 k-points) on 16 vCPUs (Intel Xeon).", "r²SCAN single point with band energies, 3 runs (66 atoms, 18 k-points): from 17 s (bands at 16 k-points) to 31 s (bands at 49 k-points) on 16 vCPUs (Intel Xeon), summing to 70 s.", "r²SCAN+SOC single point with band energies (66 atoms, 18 k-points, with a search for the band edges over many further k-points): 67 s on 16 vCPUs (AMD EPYC).", "Together these used 68 vCPU-minutes.", "Of these, the runs added for a study of the band edges with spin–orbit coupling (methods run: r²SCAN, r²SCAN+SOC) used 46 vCPU-minutes.", "A calculation may also rest on runs that weren't added for it."]}}